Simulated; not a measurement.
{"formula": "NaAgCu2F8", "space_group": "I-4", "property": "refractive index and optical absorption", "method": {"name": "r²SCAN by independent particles, moved to HSE06's gap, without excitons, local fields, phonons or spin–orbit coupling", "program": "dft"}, "notes": ["If this gap lies between the filled and the empty d levels of Ag and Cu, HSE06 may overstate it, since in pyrite it sets such levels over 1 eV farther apart than GW does (Zhang and Jiang, 2021, Front. Chem. 9, 747972). The onsets would then be too high, and the index too low.", "Coordinates of k are in the reciprocal axes of the conventional cell."], "caution": "Some of these results are doubtful; see the notes after them.", "values": {"refractive_index_at_long_wavelengths": 2.77, "electronic_permittivity": 8.42, "refractive_index_at_589_nm": 1.04, "refractive_index_at_589_nm_by_polarisation": {"across c": 0.88, "along c": 1.37}, "birefringence_at_long_wavelengths": 1.812, "birefringence_at_589_nm": 0.493, "abbe_number": null, "onset_of_direct_absorption_at_1_per_μm_eV": 1.16, "onset_above_band_gap_eV": 0.0, "onset_of_direct_absorption_at_10_per_μm_eV": 1.17, "direct_absorption_at_589_nm_per_μm": 23, "efficiency_of_an_ideal_solar_cell_0.5_μm_thick_by_direct_absorption_percent": 33.5}, "structure": {"cell": {"a": 5.437, "c": 10.027}, "sites": [["Na", "2a", 0, 0, 0], ["Ag", "2c", 0, 0.5, 0.25], ["Cu", "2b", 0, 0, 0.5], ["Cu", "2d", 0, 0.5, 0.75], ["F", "8g", 0.1236, 0.298, 0.4934], ["F", "8g", 0.1385, 0.7995, 0.7578]], "relaxed_in": "r²SCAN", "starting_structure": "a calculated one from the Alexandria database"}, "ground_state": {"method": "r²SCAN", "program": "dft", "energy_above_hull_meV_per_atom": 104, "magnetic_order": "none"}, "notes_on_the_results": {"notes": ["The shift to HSE06's gap, of 0.69 eV, is probably set by d or f levels. It would then be false for the other transitions, and this spectrum far from the real one.", "Every transition is moved up by 0.69 eV, which makes the least direct gap 1.16 eV, as in HSE06. That is also its band gap.", "The transition across r²SCAN's least direct gap, at a point near k = (0.5, 0.13, 0.04), is weak: its Kane energy 2|p|²/m is 0.19 eV, as a mean over polarisations (0.28 across c and 0.00 along c). No transition at that point up to 3.0 eV higher has a mean Kane energy of 1 eV. But absorption is strong just above that gap, so the transition across the least direct gap doesn't describe the edge.", "Some polarisation reaches 1 per μm at 1.16 eV, and at 1.84 eV all of them do, a spread of 0.68 eV. By axis, it is first reached at 1.16 eV across c and 1.84 eV along c.", "Up to 8 eV, the mean ε₂, smoothed by 0.1 eV, has 5 peaks, of which the lowest in energy and the most prominent are 29 at 1.3 eV, 2.9 at 1.9 eV, 1.6 at 4.2 eV and 5.7 at 5.7 eV.", "Light of 589 nm lies above the direct gap, so the index there is the real part of a complex one, which we haven't tested and which can change fast with the wavelength. The mean index doesn't rise from 656 nm to 486, where it is 1.59 and 1.18, so it has no Abbe number.", "The mean indices, the absorption, its onsets and the efficiency are from n and k averaged over the three principal polarisations, whose permittivities are the eigenvalues of the complex tensor. The electronic permittivity is the mean of those eigenvalues in the static limit, and so needn't be the mean index squared. At 589 nm the three polarisations have indices of 0.88, 0.88 and 1.37, and coefficients 4πk/λ of 34, 34 and 0.66 per μm. Where the polarisations differ much, a real film or powder can be far from their mean, depending on its grains' size and orientation. Strong transitions at lower photon energies push at least one polarisation's ε₁ near or below zero there. Local fields and those transitions' lifetimes would move and weaken that resonance, so the values at this wavelength are only rough.", "Sunlight (AM1.5G) offers 41.9 mA/cm² above the band gap of 1.16 eV, of which a film 500 nm thick on a mirror, with no reflection at its front, absorbs 41.9. With only the radiative loss of a perfect absorber with that gap, a film's efficiency would be 33.5%. That is as uncertain as the absorption near the edge.", "The shift exceeds the gap that it corrects, so the strength of the absorption near the edge is uncertain.", "The onsets share the error of HSE06's gap. In our one test on a compound with trivalent Cu, Ag or Au, the mixed-valent AgO, HSE06's gap was a few tenths of an eV narrower than the measured one. But that measurement is probably of its wider, direct gap, so the test may show no error. HSE06 often overstates other metals' gaps between d levels.", "The remaining notes are on the crystal's structure and ground state.", "In r²SCAN, a gap as narrow as this crystal's is often half the real one, or less."], "on_the_method": {"known_error": "In our test on pyrite, in which so large a shift was set by d levels, this method put the edge of absorption over 1 eV too high."}}, "run_times": {"this_property": ["HSE06 single point with band energies (12 atoms, 5×5×5 k-mesh, bands at 7 k-points): 18 s on 16 vCPUs (AMD EPYC).", "r²SCAN single point with independent-particle optics (12 atoms, 245 k-points, 95 bands, k·p interpolation between the k-points): 48 s on 4 vCPUs (Intel Xeon).", "r²SCAN single point with independent-particle optics (12 atoms, 245 k-points, 1 k-point for the optics, 15 empty bands): 31 s on 4 vCPUs (Intel Xeon).", "Together these used 10 vCPU-minutes."]}}